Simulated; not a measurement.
{"material": "amorphous In₉₅Ge₅ oxide", "family": "amorphous oxide semiconductors", "design": {"base": "In", "second": "Ge", "second_percent": 5, "third": null, "third_percent": 0, "fourth": null, "fourth_percent": 0}, "nominal_atomic_percent": {"Ge": 1.98, "In": 37.62, "O": 60.4}, "method": "One cell of this glass, which learned potentials quenched from the melt and DFT then relaxed. One cell's values scatter about the glass's. Springs kept the hot anions from pairing. So fast a quench leaves more disorder than a real glass has, and the composition may really crystallise or unmix. VASP then calculated the cells in r²SCAN+rVV10 at one k-point, without spin. A cell counts as relaxed if no force is over 0.15 eV/Å. A learned potential proposes how the ions follow a strain or a field, and directions in which it slides are pinned. That can leave one cell's modulus a fifth too high. The moduli are Voigt's averages, an upper bound. Neighbours are counted within 1.32 times the cation's usual distance to its three nearest anions, and their means are over the cations. The mean bond length averages each kind of bond's median. The formation energy is from the elements' crystals and molecules, whose runs had their own cutoff and k-meshes, with no correction. The electrons' responses are plain r²SCAN's. ε∞ is from our DFT code, by perturbation theory on a 3×3×3 mesh, with the cells as VASP had relaxed them. The ions' part of κ is VASP's, with Born charges from a finite field at one k-point. The spectrum is VASP's, of independent electrons on a 3×3×3 mesh, with the empty bands raised by HSE06's shift. Tauc's line is fitted where α is 30,000 to 200,000 per cm, and no gap is given where it ends well below the cells' lowest transitions. The index is at 633 nm, from our DFT code's ε∞, with that spectrum's dispersion.", "check_against_measurements": {"summary": "Against measurements on dense films and bulk glasses of oxides and oxynitrides, this method's mean error, and its root-mean-square error in a change, were: density 1% low and 5% (45 cases); Young's modulus 18% low and 21% (29 cases); index 1% high and 3% (34 cases); dielectric constant κ 3% low and 37% (76 cases); Tauc gap 13% low and 23% (31 cases, and 1 with no value). Over amorphous materials of all sorts, they were 1% high and 2% for 50 bond lengths, and 1% high and 13% for 53 coordination numbers. No formation energy or thermal conductivity was compared. Those cases had ε∞ from VASP's finite field at one k-point, so the index and κ with our DFT code's ε∞ haven't been compared with measurements.", "properties": {"density": {"bar": "met", "least_change_taken_as_resolved": "12%"}, "Young's modulus": {"bar": "missed, with an error in a change of 21% (23% among films), against a bar of 11% and 64% for predicting no change", "least_change_taken_as_resolved": "26%"}, "refractive index": {"bar": "missed, with an error in a change of 4.1% among films, against a bar of 3.5% and 19% for predicting no change", "least_change_taken_as_resolved": "7%"}, "dielectric constant κ": {"bar": "missed, with an error in a change of 37% (45% among films), against a bar of 15% and 90% for predicting no change", "least_change_taken_as_resolved": "57%"}, "mean bond length": {"bar": "missed, with an error in a change of 2.7% among films, against a bar of 2% and 22% for predicting no change", "least_change_taken_as_resolved": "4%"}, "mean coordination number": {"bar": "missed, with an error in a change of 13% (15% among films), against a bar of 10% and 69% for predicting no change", "least_change_taken_as_resolved": "17%"}}}, "atoms_in_the_cell": {"Ge": 2, "In": 38, "O": 61}, "density_g_per_cm3": 6.901, "youngs_modulus_gpa": 109.088, "mean_coordination": 5.7, "mean_bond_length_angstrom": 2.153, "formation_energy_ev_per_atom": -1.772, "static_dielectric_constant": 17.031, "refractive_index": 2.232, "bulk_modulus_gpa": 104.538, "shear_modulus_gpa": 41.132, "electronic_dielectric_constant": 4.603, "hse06_gap_between_levels_at_gamma_ev": 1.833, "failures": [], "structure_from_the_learned_potential": {"cubic_cell_side_angstrom": 10.998, "positions_angstrom": {"Ge": [[6.764, 6.185, 10.752], [10.34, 3.731, 2.951]], "In": [[9.368, 0.872, 3.266], [5.724, 10.732, 2.987], [8.754, 5.874, 8.045], [6.066, 5.046, 5.883], [2.036, 6.698, 0.92], [8.89, 6.443, 3.927], [2.068, 10.236, 1.011], [8.449, 8.691, 1.582], [0.746, 4.267, 5.878], [6.51, 3.089, 8.741], [3.534, 6.85, 6.251], [6.15, 8.402, 7.999], [10.059, 2.662, 8.808], [7.379, 0.872, 0.412], [0.225, 9.374, 3.68], [0.423, 7.442, 6.235], [10.998, 0.481, 6.788], [8.351, 9.52, 5.383], [3.297, 10.32, 6.124], [2.15, 8.615, 9.213], [8.457, 3.178, 5.958], [5.752, 7.026, 3.182], [6.032, 1.043, 5.729], [1.626, 3.029, 0.386], [10.373, 0.289, 10.852], [4.313, 5.553, 9.141], [9.936, 8.791, 9.076], [4.673, 2.701, 0.785], [1.186, 5.335, 9.036], [4.235, 0.483, 9.394], [7.015, 3.523, 2.945], [2.986, 8.416, 3.561], [10.032, 5.51, 0.582], [3.247, 2.678, 6.911], [2.192, 1.559, 3.782], [3.531, 4.535, 3.308], [7.687, 10.967, 8.35], [5.175, 8.95, 0.296]], "O": [[4.409, 0.461, 4.511], [9.362, 10.207, 7.407], [7.056, 5.499, 3.775], [7.505, 8.25, 3.747], [6.323, 3.095, 5.077], [8.753, 2.784, 3.929], [2.636, 3.368, 4.925], [0.758, 9.642, 10.44], [3.32, 2.349, 10.2], [5.646, 7.268, 9.842], [10.995, 3.91, 10.171], [9.883, 7.99, 4.979], [8.391, 3.876, 8.429], [1.618, 8.937, 5.221], [4.216, 8.577, 5.329], [3.494, 9.795, 8.177], [0.41, 6.736, 10.454], [4.578, 5.806, 4.703], [10.154, 10.815, 4.942], [1.932, 0.932, 6.008], [4.511, 1.125, 7.32], [2.751, 6.703, 8.254], [8.249, 7.847, 8.047], [1.78, 3.833, 7.67], [7.353, 1.757, 7.205], [4.027, 10.774, 0.393], [9.141, 1.41, 1.276], [6.652, 7.156, 1.204], [8.954, 4.215, 1.895], [6.668, 9.971, 6.65], [2.083, 10.608, 3.115], [5.91, 1.762, 10.174], [0.564, 8.616, 7.883], [9.862, 10.034, 2.319], [4.784, 8.853, 2.539], [2.971, 2.795, 2.164], [2.747, 5.079, 10.588], [3.366, 6.462, 2.537], [6.8, 10.033, 1.27], [8.617, 1.26, 9.689], [9.575, 7.007, 2.011], [10.364, 2.654, 6.609], [0.182, 2.238, 3.43], [1.779, 6.093, 5.445], [1.406, 8.335, 2.175], [8.431, 6.098, 10.25], [7.404, 0.174, 4.248], [1.022, 1.089, 0.8], [3.204, 8.2, 10.967], [5.277, 4.289, 2.046], [0.229, 0.975, 8.825], [5.956, 4.674, 10.273], [6.059, 10.029, 9.398], [5.398, 6.604, 7.28], [4.923, 4.016, 7.649], [0.61, 4.489, 1.788], [10.756, 5.746, 7.447], [8.117, 5.277, 6.139], [8.915, 9.627, 10.615], [10.39, 4.881, 4.336], [6.142, 1.677, 2.017]]}}, "structure_relaxed_by_dft": {"cubic_cell_side_angstrom": 10.969, "positions_angstrom": {"Ge": [[6.735, 6.161, 10.728], [10.318, 3.722, 2.933]], "In": [[9.343, 0.87, 3.262], [5.7, 10.706, 2.979], [8.71, 5.885, 7.999], [6.055, 5.021, 5.86], [2.016, 6.664, 0.934], [8.857, 6.421, 3.936], [2.062, 10.197, 1.015], [8.426, 8.671, 1.568], [0.754, 4.247, 5.844], [6.508, 3.055, 8.714], [3.527, 6.824, 6.236], [6.079, 8.395, 7.97], [10.025, 2.668, 8.778], [7.363, 0.867, 0.418], [0.213, 9.338, 3.675], [0.431, 7.42, 6.22], [0.006, 0.465, 6.783], [8.326, 9.493, 5.385], [3.297, 10.281, 6.109], [2.138, 8.582, 9.197], [8.449, 3.172, 5.938], [5.727, 7.009, 3.179], [6.022, 1.035, 5.721], [1.623, 3.026, 0.378], [10.353, 0.303, 10.823], [4.296, 5.507, 9.114], [9.909, 8.739, 9.069], [4.658, 2.7, 0.766], [1.172, 5.326, 9.005], [4.227, 0.473, 9.377], [6.996, 3.507, 2.919], [2.978, 8.382, 3.557], [10.001, 5.505, 0.568], [3.241, 2.658, 6.909], [2.206, 1.542, 3.775], [3.527, 4.515, 3.295], [7.679, 10.923, 8.352], [5.16, 8.921, 0.302]], "O": [[4.382, 0.47, 4.501], [9.343, 10.173, 7.394], [7.03, 5.473, 3.743], [7.475, 8.226, 3.765], [6.302, 3.077, 5.057], [8.742, 2.789, 3.91], [2.641, 3.352, 4.916], [0.742, 9.615, 10.418], [3.303, 2.343, 10.139], [5.601, 7.23, 9.819], [10.948, 3.918, 10.146], [9.864, 7.973, 4.97], [8.361, 3.887, 8.365], [1.63, 8.916, 5.223], [4.233, 8.546, 5.32], [3.515, 9.731, 8.158], [0.394, 6.75, 10.401], [4.559, 5.777, 4.693], [10.132, 10.787, 4.931], [1.935, 0.928, 6.018], [4.511, 1.108, 7.312], [2.743, 6.684, 8.234], [8.192, 7.851, 8.029], [1.786, 3.84, 7.647], [7.361, 1.737, 7.181], [4.022, 10.757, 0.414], [9.125, 1.421, 1.274], [6.629, 7.149, 1.204], [8.933, 4.2, 1.86], [6.633, 9.954, 6.638], [2.075, 10.561, 3.116], [5.887, 1.746, 10.151], [0.565, 8.615, 7.854], [9.839, 10.009, 2.298], [4.763, 8.837, 2.53], [2.969, 2.78, 2.153], [2.73, 5.059, 10.57], [3.382, 6.447, 2.527], [6.786, 10.007, 1.275], [8.572, 1.309, 9.662], [9.536, 6.986, 2.009], [10.357, 2.647, 6.591], [0.2, 2.234, 3.424], [1.779, 6.073, 5.412], [1.378, 8.287, 2.181], [8.405, 6.098, 10.212], [7.387, 0.172, 4.235], [1.036, 1.092, 0.808], [3.177, 8.186, 10.96], [5.262, 4.29, 2.017], [0.229, 0.98, 8.818], [5.949, 4.635, 10.245], [6.034, 10.001, 9.392], [5.399, 6.569, 7.26], [4.915, 3.988, 7.626], [0.63, 4.505, 1.78], [10.718, 5.739, 7.423], [8.114, 5.287, 6.083], [8.868, 9.63, 10.569], [10.374, 4.879, 4.315], [6.122, 1.675, 2.014]]}}, "run_times": ["melt and quench on the learned potential PET-MAD-S 1.6, 6 runs (101 atoms): 2,696 to 5,294 s each on 16 vCPUs (AMD EPYC, Intel Xeon).", "r²SCAN response to a field in our DFT code, 3 runs (101 atoms): 30 to 37 s each on one H100."]}